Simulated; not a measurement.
{"formula": "AgCo2F6", "space_group": "P-1", "property": "magnetic ground state among collinear orders", "method": {"name": "r²SCAN+U (U = 2.3 eV on Co)", "program": "dft", "known_error": "On oxides and halides with a U in our tests, it told rightly whether a magnet has a net moment or is an antiferromagnet in 158 of 184, missed measured ordered moments by 0.3 μB on average, and gave an order to 10 of 11 that really have none. Its competing phases and elements may have used any of our builds. Put on one zero, their energies agreed within 0.13 meV per atom in nine of ten, but about one magnetic run in fifty ended in another state."}, "notes": ["The moments are spins alone, and a site's is that within a sphere whose radius is about 0.4 of its atom's shortest bond.", "A label such as F3 counts that element's sites, in the structure's order."], "caution": "Some of these results are doubtful; see the notes after them.", "structure": {"cell": {"a": 4.713, "b": 5.225, "c": 5.282, "alpha": 117.65, "beta": 92.86, "gamma": 90.95}, "sites": [["Ag", "1a", 0, 0, 0], ["Co", "2i", 0.4985, 0.6647, 0.3298], ["F", "2i", 0.2708, 0.9916, 0.3416], ["F", "2i", 0.275, 0.3387, 0.9862], ["F", "2i", 0.2795, 0.6357, 0.6308]], "relaxed_in": "r²SCAN+U (U = 2.3 eV on Co)", "starting_structure": "a calculated one from the Alexandria database"}, "values": {"magnetic_order": "antiferromagnetic", "kind_of_order_is_decided_in_this_method": true, "net_moment_μB_per_formula_unit": 0.0, "site_moments_μB": {"Ag": [0.47, -0.47], "Co": [2.66, -2.66], "F3": [0.07, -0.07], "F1": [0.08, -0.08]}, "list_of_orders": [{"order": "spins opposed in all of the Co–Co pairs at 3.03 Å, half at 3.09 Å, half of the Ag–Co pairs at 3.79 Å and none at 3.83 Å", "energy_meV_per_magnetic_atom": -1.4}, {"order": "spins opposed in none of the Co–Co pairs at 3.03 Å, none at 3.09 Å, half of the Ag–Co pairs at 3.79 Å and half at 3.83 Å", "energy_meV_per_magnetic_atom": -0.2}, {"order": "parallel spins", "energy_meV_per_magnetic_atom": 0}, {"order": "the ground state's order (spins opposed in none of the Co–Co pairs at 3.03 Å, half at 3.09 Å, all of the Ag–Co pairs at 3.79 Å and half at 3.83 Å)", "energy_meV_per_magnetic_atom": 1.5}, {"order": "Ag opposed to Co (spins opposed in none of the Co–Co pairs at 3.03 Å, none at 3.09 Å, all of the Ag–Co pairs at 3.79 Å and all at 3.83 Å)", "energy_meV_per_magnetic_atom": 19.1}]}, "ground_state": {"method": "r²SCAN+U", "program": "dft", "energy_above_hull_meV_per_atom": 38}, "notes_on_the_results": {"notes": ["By their coarse meshes of k-points, the list's energies can be several meV off.", "The crystal's relaxation began in space group P-31m with 9 atoms in the primitive cell, and didn't keep that symmetry.", "Spins are parallel out to 3.09 Å, and opposed in all of the Co–Co pairs at 3.11 Å and in none of the Ag–Co pairs at 3.77 Å.", "This is the lowest state found from 16 collinear starts. The list's distances and energies, per Ag or Co atom, are from rougher runs with fewer k-points, on the structure relaxed from parallel spins. With the two compared states relaxed and with the full k-points, this state lies 6.0 meV per Ag or Co atom below parallel spins. The order that is lowest in the list ends 1.9 meV per Ag or Co atom above this one. The list leaves out further states, from +0.8 up.", "The electrons with a U may settle in several states, and this is the lowest that a search found in this cell. A run that starts from free atoms' orbitals, with high parallel spins, ends instead in a metal. That lies 2 meV per atom above the lowest state that a search of the orbitals finds, with both on a starting guess that a learned potential had relaxed and DFT hadn't.", "The crystal has moments on Ag, which has no U, and in our tests on such compounds so narrow a gap in r²SCAN+U was typically a seventh of HSE06's."]}}